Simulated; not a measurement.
{"step": "SiHCl3* → SiHCl2* + Cl*", "face": "NiSi(010)", "about": "Part of a network of reactions for the thermal atomic layer deposition of NiSi on itself. The slab was cut from the crystal at rev-vdW-DF2's lattice (a = 5.156, b = 3.364, c = 5.600 Å), and is 6.7 Å thick, with its lowest 40% of atoms held and Ni and Si outermost. In rev-vdW-DF2 its surface energy is 16% above that of the lowest face that was tried, (111), at chemical potentials midway between those of the film's equilibria with its two neighbouring solids. In rev-vdW-DF2's tests of this slab with Cl, CO and an adatom, a finer k-mesh than the energies' moved an energy of adsorption by up to 0.01 eV (0.9%), a wider cell (where the site was the same) by 0.05 eV (3.9%), and more held layers by 0.03 eV (2.3%), where the percentages are of those energies' mean size. Large adsorbates in the wide cell also shift the top atoms sideways, by up to 0.5 Å, which those tests don't cover. ", "method": "Plane-wave PAW DFT in our DFT code. rev-vdW-DF2 made the structures and vibrations, from starts that learned potentials proposed, and r²SCAN+rVV10, optB88-vdW and RPBE are single points on those structures. optB88-vdW is close kin to rev-vdW-DF2, so their agreement shows little, and RPBE has no dispersion, so it binds large fragments too weakly. A star marks what is adsorbed. Each fragment is alone in its cell on a clean face, where a film that grows is crowded and rough. Energies are electronic, with no zero-point energy unless they say so. The slab is Ni40Si40, with its lowest 32 atoms held, in a cell of 1.16 nm² by 22.5 Å, with a dipole correction. Its k-mesh is 2×2 shifted for structures and 3×3 shifted for energies, which are extrapolated from a Gaussian smearing of 0.2 eV. Each energy had a search for lower electronic states. rev-vdW-DF2's also tested for a magnet, and the other methods have spin only where it found one. Wavenumbers are with the slab held still, so by the reduced mass the stretch of a bond to one of its atoms is too low, by up to about half where that atom is much the lighter. Reactants and products are each at their lowest found, and apart, from runs that aren't among those timed here. For a metal complex that any cycle doses, a whole silane, H2, O2, O3 and N2O, that is only among the forms in which it lands from the gas. Free molecules and solids were relaxed in rev-vdW-DF2 too, in cells and meshes of their own, and each method has one cutoff for them and the slab. Atoms count as bonded within 1.22 times the sum of their covalent radii plus 0.1 Å, and hollows of different stacking aren't told apart.", "search": "The learned potential PET-MAD began 18 scans and 40 guesses with the bonds half made, and refined the lowest, which it also tried at 24 other places. Another learned potential climbed from 32 copies of the lowest tops. DFT tried 2 of the lowest paths, and a lower one may exist. Moves between sites and conformers are taken to be faster than the step. One calculator jumped between all these structures, which is the likely cause of any warning on its trajectory's energy.", "known_errors": ["Against 15 barriers of small molecules on Ru, Rh, Ir and NiAl, derived from measurements (three are those of functionals that match molecular beams, one of them RPBE), the mean absolute error was 0.41 eV (46% of the mean size) in rev-vdW-DF2, 0.50 (55%) in r²SCAN+rVV10, 0.35 (39%) in optB88-vdW and 0.16 (18%) in RPBE. On average rev-vdW-DF2 put the 7 from the gas 0.56 eV (77%) too low, the 5 splittings on the surface 0.29 eV (31%) too low and the 3 recombinations 0.28 eV (22%) too high. In rev-vdW-DF2, 29 differences between them of over 0.2 eV (0.87 on average) were 58% off, and 86% had the right sign. So rev-vdW-DF2 missed our pass mark (0.2 eV and 25%, with differences under 50% off and 85% right in sign). RPBE met it. Trends between faces are barely tested. No measured case had a halogen, a precursor or a large ligand, or was on Mo or a silicide.", "A random 162 steps were searched again on PET-MAD alone, about three times as hard and from another seed. In rev-vdW-DF2 its top was over 0.1 eV lower (about 14% of a typical barrier) in 24, and that much higher in 11. Only 10 of the lower ones were converged saddles that lead to the products, and those were at most 0.5 eV lower.", "As a test of the program alone, VASP made r²SCAN+rVV10 single points on the same structures for 1099 steps of smaller fragments without spin. Its barriers differed from our DFT code's by a mean 0.004 eV (0.6% of their mean size), and by at most 0.03."], "outcome": "The top is a saddle that was converged on DFT's forces, with a negative curvature along its mode. DFT relaxations from its two sides gave the structures before and after it. Those could stop at 0.05 eV/Å, so either may be a shelf and no true minimum.", "top_above_the_reactants_eV": {"rev-vdW-DF2": 0.27, "r²SCAN+rVV10": 0.3, "optB88-vdW": 0.25, "RPBE": 0.26, "range": "0.05 eV, 19% of their mean size (0.05 eV without RPBE)"}, "top_above_the_free_molecule_eV": {"rev-vdW-DF2": -0.75, "r²SCAN+rVV10": -0.94, "optB88-vdW": -0.73, "RPBE": 0.4, "range": "1.34 eV, 190% of their mean size (0.21 eV without RPBE)", "signs": "differ, but only by RPBE's"}, "reaction_energy_eV": {"rev-vdW-DF2": -0.59, "r²SCAN+rVV10": -0.68, "optB88-vdW": -0.61, "RPBE": -0.5, "range": "0.18 eV, 30% of their mean size (0.09 eV without RPBE)", "signs": "agree"}, "rates": {"about": "By transition-state theory, at kT/h over the highest in free energy of the top and the two sides, with no tunnelling, diffusion or count of equivalent paths. Where two fragments meet, a constant is per site, and is to be multiplied by both coverages. The adsorbate's atoms vibrate harmonically on a rigid slab, with imaginary modes and those under 50 cm⁻¹ raised to that, which understates the entropy of what is loosely bound.", "°C": [200, 300, 400], "forward": {"rev-vdW-DF2_zero_point_change_to_the_top_eV": -0.01, "rev-vdW-DF2_prefactor_over_the_top_at_300_°C_per_s": "4.7e+12", "log10_rate_constant_per_s": {"rev-vdW-DF2": [10.0, 10.5, 10.8], "r²SCAN+rVV10": [9.6, 10.2, 10.6], "optB88-vdW": [10.1, 10.6, 10.9], "RPBE": [10.0, 10.5, 10.9], "range": [0.5, 0.4, 0.3], "range_without_RPBE": [0.5, 0.4, 0.3]}}, "backward": {"rev-vdW-DF2_zero_point_change_to_the_top_eV": -0.02, "rev-vdW-DF2_prefactor_over_the_top_at_300_°C_per_s": "2.3e+12", "log10_rate_constant_per_s": {"rev-vdW-DF2": [3.4, 4.9, 6.0], "r²SCAN+rVV10": [2.2, 3.9, 5.2], "optB88-vdW": [3.4, 5.0, 6.0], "RPBE": [4.5, 5.8, 6.8], "range": [2.3, 1.9, 1.6], "range_without_RPBE": [1.2, 1.1, 0.8]}}, "from_the_gas": {"about": "Of an ideal gas that is trapped at every collision, and then either leaves or takes this step, on 15 sites a nm².", "collisions_per_site_and_s_at_10_Pa": [6900.0, 6300.0, 5800.0], "log10_chance_per_collision": {"rev-vdW-DF2": [0.0, 0.0, 0.0], "r²SCAN+rVV10": [0.0, 0.0, 0.0], "optB88-vdW": [0.0, 0.0, 0.0], "RPBE": [-8.9, -8.0, -7.4], "range": [8.9, 8.0, 7.4], "range_without_RPBE": [0.0, 0.0, 0.0]}}}, "in_rev-vdW-DF2": {"apart": {"SiHCl3*": "Cl to 1 Ni (×2); Si to 1 Si; H to 1 Si", "Cl*": "Cl to 1 Si", "SiHCl2*": "Cl to 1 Ni (×2); Si to 2 Si"}, "along_the_path": {"before": {"eV_against_the_top_on_the_structures_mesh": -0.26, "parting_Cl1–Si2_Å": 2.28, "bonded": "Cl to 1 Ni (×2); Si to 1 Si; H to 1 Si"}, "top": {"eV_against_the_top_on_the_structures_mesh": 0.0, "parting_Cl1–Si2_Å": 3.03, "bonded": "Cl to 1 Ni (×2); Si to 2 Si; H to 1 Si"}, "after": {"eV_against_the_top_on_the_structures_mesh": -0.76, "parting_Cl1–Si2_Å": 4.29, "bonded": "Cl to 1 Si; Si to 2 Si; H to 1 Si; Cl to 1 Ni"}}, "at_the_top": {"bonds_to_the_slab_Å": {"Cl1–Ni(s)": [2.26], "Si2–Si(s)": [2.36, 2.92], "H3–Si(s)": [1.79], "Cl4–Ni(s)": [2.36]}, "own_bonds_Å": {"Si2–H3": 1.61, "Si2–Cl4": 2.16, "Si2–Cl5": 2.06}, "bader_charge_e": -0.9, "bader_charges_e": {"Cl1": -0.55, "Si2": 1.64, "H3": -0.61, "Cl4": -0.67, "Cl5": -0.71}, "work_function_eV": {"clean": 5.01, "with_it": 5.22}, "d_band_centre_of_the_bonded_atoms_when_clean_eV": -1.77, "largest_move_of_a_slab_atom_Å": 0.26, "wavenumbers_cm-1": "94i 60 73 79 88 133 150 215 233 263 404 539 763 901 1416", "structure_Å": "Cl1 0.00 0.00 2.21; Si2 -1.70 2.50 1.97; H3 -2.25 1.06 1.52; Cl4 -3.71 3.25 2.23; Cl5 -0.94 2.79 3.86; Ni(s) 0.80 0.09 0.10; Si(s) -0.69 3.44 0.05; Si(s) -3.01 0.91 -0.10; Ni(s) -4.48 2.67 0.08"}}, "notes": ["In RPBE the reactant lies above the free molecule at this structure, so that method's rates here mean little."], "run_times": ["a search for a fragment's poses with the learned potential PET-MAD (85 atoms): 927 s on 16 vCPUs (Intel Xeon).", "a search for a step's saddles with the learned potential PET-MAD (85 atoms): 2,253 s on 16 vCPUs (Intel Xeon).", "rev-vdW-DF2 search for a saddle and its ends in our DFT code, with the learned potential PET-MAD choosing the steps, 2 runs (85 atoms): 547 to 1,291 s each on 16 vCPUs (AMD EPYC, Intel Xeon).", "rev-vdW-DF2 relaxation of a slab in our DFT code (80 atoms): 40 s on 16 vCPUs (Intel Xeon).", "rev-vdW-DF2 single point on a slab in our DFT code, with a search for lower electronic states, 3 runs (80 to 85 atoms): 25 to 740 s each on 16 vCPUs (AMD EPYC, Intel Xeon).", "r²SCAN+rVV10 single point on a slab in our DFT code, with a search for lower electronic states, 2 runs (80 to 85 atoms): 126 to 243 s each on 16 vCPUs (AMD EPYC, Intel Xeon).", "optB88-vdW single point on a slab in our DFT code, with a search for lower electronic states, 2 runs (80 to 85 atoms): 48 to 54 s each on 16 vCPUs (AMD EPYC, Intel Xeon).", "RPBE single point on a slab in our DFT code, with a search for lower electronic states, 2 runs (80 to 85 atoms): 28 to 74 s each on 16 vCPUs (AMD EPYC, Intel Xeon).", "searches for saddles and their ends with a learned potential, and not DFT (85 atoms): 21 s on one shared H100.", "rev-vdW-DF2 force constants of an adsorbate by finite differences in our DFT code (85 atoms): 504 s on 16 vCPUs (AMD EPYC)."]}